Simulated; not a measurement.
{"series": "Core levels after adsorption of water and the alcohols, ROH, on bare cubic TaN(100), distorted", "what_changes": "the group R", "about": "These values are gathered from the members' own records, and the series may have further members that aren't given here. A pair of members is compared in the methods that have both. The methods disagree on it if two put it in opposite orders, each by more than any stated margin, and it's otherwise too close to tell if one is within that margin. Signs are counted likewise. A percentage is null where the mean size is within the margin. Agreement between methods doesn't show that they're right.", "quantities": [{"quantity": "O 1s binding energy from the Fermi level, in eV", "methods_and_checks": ["Plane-wave PAW DFT in VASP 6.6.1, as the difference of total energies with and without a core hole, corrected on a surface for the hole's periodic images. Each functional takes the same structure, which r²SCAN+rVV10 in our DFT code relaxed, mostly from a learned potential's proposal. Each element's binding energies are tied to one measured line, so the functionals' agreement on their size shows little, and it's their changes between members that test them. The runs have a frozen core, and on our test molecules r²SCAN's 2p shifts of Al, Si, P and S were on average 6 to 7% larger than all-electron PySCF's, by up to 0.6 eV, and some metals' were off by as large a share or more. A small shift whose initial- and final-state parts nearly cancel can be off by a larger one. A member with unlike atoms of an element gives the sort that its note names. Unless the quantity names an element, that atom can be of another element from one member to the next, as the one that binds comes first. Outside metals each face has its own zero, its vacuum level, so a change of binding energy between faces includes that of their potentials, and spectra wouldn't show it as it stands. Members can differ in their site and coverage, and their own records have the known errors."], "members": [{"member": "H2O", "note": "1s of O in H2O, bonded to 2 H, and to Ta of the surface; its own record has a doubt; its sort is unchecked against measurements. Here the slab is probably too thin or too distorted, so Ta's lines may be off by 0.8 eV, which can be most of a shift, and others are less sure.", "r²SCAN": 534.62, "RPBE": 534.44, "PBEsol": 534.44}, {"member": "MeOH", "note": "1s of O in MeOH, bonded to H and C, and to Ta of the surface; its own record has a doubt; its sort is unchecked against measurements. Here the slab is probably too thin or too distorted, so Ta's lines may be off by 0.8 eV, which can be most of a shift, and others are less sure.", "r²SCAN": 534.62, "RPBE": 534.5, "PBEsol": 534.5}, {"member": "EtOH", "note": "1s of O in EtOH, bonded to H and C, and to Ta of the surface; its own record has a doubt; its sort is unchecked against measurements. Here the slab is probably too thin or too distorted, so Ta's lines may be off by 0.8 eV, which can be most of a shift, and others are less sure.", "r²SCAN": 534.58, "RPBE": 534.47, "PBEsol": 534.46}, {"member": "iPrOH", "note": "1s of O in iPrOH, bonded to H and C, and to Ta of the surface; its own record has a doubt; its sort is unchecked against measurements. Here the slab is probably too thin or too distorted, so Ta's lines may be off by 0.8 eV, which can be most of a shift, and others are less sure.", "r²SCAN": 534.4, "RPBE": 534.3, "PBEsol": 534.29}], "agreement": {"margin": 0.1, "all methods": {"on_each_member's_sign": {"agree": 4, "disagree": 0}, "on_each_pair's_order": {"agree": 3, "disagree": 0, "too_close_to_tell": 3}}, "RPBE against r²SCAN": {"on_each_member's_sign": {"agree": 4, "disagree": 0}, "on_each_pair's_order": {"agree": 3, "disagree": 0, "too_close_to_tell": 3}, "mean_difference": -0.127, "mean_absolute_difference_as_percent_of_the_mean_size": 0.0, "mean_absolute_difference_in_changes_between_members_as_percent_of_their_mean_size": 35.7}, "PBEsol against r²SCAN": {"on_each_member's_sign": {"agree": 4, "disagree": 0}, "on_each_pair's_order": {"agree": 3, "disagree": 0, "too_close_to_tell": 3}, "mean_difference": -0.132, "mean_absolute_difference_as_percent_of_the_mean_size": 0.0, "mean_absolute_difference_in_changes_between_members_as_percent_of_their_mean_size": 30.0}}}, {"quantity": "shift of the named atom's line from the free molecule's, in eV", "methods_and_checks": ["Plane-wave PAW DFT in VASP 6.6.1, as the difference of total energies with and without a core hole, corrected on a surface for the hole's periodic images. Each functional takes the same structure, which r²SCAN+rVV10 in our DFT code relaxed, mostly from a learned potential's proposal. Each element's binding energies are tied to one measured line, so the functionals' agreement on their size shows little, and it's their changes between members that test them. The runs have a frozen core, and on our test molecules r²SCAN's 2p shifts of Al, Si, P and S were on average 6 to 7% larger than all-electron PySCF's, by up to 0.6 eV, and some metals' were off by as large a share or more. A small shift whose initial- and final-state parts nearly cancel can be off by a larger one. A member with unlike atoms of an element gives the sort that its note names. Unless the quantity names an element, that atom can be of another element from one member to the next, as the one that binds comes first. Outside metals each face has its own zero, its vacuum level, so a change of binding energy between faces includes that of their potentials, and spectra wouldn't show it as it stands. Members can differ in their site and coverage, and their own records have the known errors."], "members": [{"member": "H2O", "note": "1s of O in H2O, bonded to 2 H, and to Ta of the surface; counted from free H2O's O bonded to 2 H; its own record has a doubt; its sort is unchecked against measurements. Here the slab is probably too thin or too distorted, so Ta's lines may be off by 0.8 eV, which can be most of a shift, and others are less sure.", "r²SCAN": -2.0, "RPBE": -2.28, "PBEsol": -1.97}, {"member": "MeOH", "note": "1s of O in MeOH, bonded to H and C, and to Ta of the surface; counted from free MeOH's O bonded to H and C; its own record has a doubt; its sort is unchecked against measurements. Here the slab is probably too thin or too distorted, so Ta's lines may be off by 0.8 eV, which can be most of a shift, and others are less sure.", "r²SCAN": -1.2, "RPBE": -1.41, "PBEsol": -1.19}, {"member": "EtOH", "note": "1s of O in EtOH, bonded to H and C, and to Ta of the surface; counted from free EtOH's O bonded to H and C; its own record has a doubt; its sort is unchecked against measurements. Here the slab is probably too thin or too distorted, so Ta's lines may be off by 0.8 eV, which can be most of a shift, and others are less sure.", "r²SCAN": -0.9, "RPBE": -1.08, "PBEsol": -0.89}, {"member": "iPrOH", "note": "1s of O in iPrOH, bonded to H and C, and to Ta of the surface; counted from free iPrOH's O bonded to H and C; its own record has a doubt; its sort is unchecked against measurements. Here the slab is probably too thin or too distorted, so Ta's lines may be off by 0.8 eV, which can be most of a shift, and others are less sure.", "r²SCAN": -0.82, "RPBE": -0.97, "PBEsol": -0.79}], "agreement": {"margin": 0.1, "all methods": {"on_each_member's_sign": {"agree": 4, "disagree": 0}, "on_each_pair's_order": {"agree": 5, "disagree": 0, "too_close_to_tell": 1}}, "RPBE against r²SCAN": {"on_each_member's_sign": {"agree": 4, "disagree": 0}, "on_each_pair's_order": {"agree": 5, "disagree": 0, "too_close_to_tell": 1}, "mean_difference": -0.205, "mean_absolute_difference_as_percent_of_the_mean_size": 16.7, "mean_absolute_difference_in_changes_between_members_as_percent_of_their_mean_size": 10.9}, "PBEsol against r²SCAN": {"on_each_member's_sign": {"agree": 4, "disagree": 0}, "on_each_pair's_order": {"agree": 5, "disagree": 0, "too_close_to_tell": 1}, "mean_difference": 0.02, "mean_absolute_difference_as_percent_of_the_mean_size": 1.6, "mean_absolute_difference_in_changes_between_members_as_percent_of_their_mean_size": 2.1}}}, {"quantity": "shift from the substrate's own line, of a surface atom that the species has changed, in eV", "methods_and_checks": ["Plane-wave PAW DFT in VASP 6.6.1, as the difference of total energies with and without a core hole, corrected on a surface for the hole's periodic images. Each functional takes the same structure, which r²SCAN+rVV10 in our DFT code relaxed, mostly from a learned potential's proposal. Each element's binding energies are tied to one measured line, so the functionals' agreement on their size shows little, and it's their changes between members that test them. The runs have a frozen core, and on our test molecules r²SCAN's 2p shifts of Al, Si, P and S were on average 6 to 7% larger than all-electron PySCF's, by up to 0.6 eV, and some metals' were off by as large a share or more. A small shift whose initial- and final-state parts nearly cancel can be off by a larger one. A member with unlike atoms of an element gives the sort that its note names. Unless the quantity names an element, that atom can be of another element from one member to the next, as the one that binds comes first. Outside metals each face has its own zero, its vacuum level, so a change of binding energy between faces includes that of their potentials, and spectra wouldn't show it as it stands. Members can differ in their site and coverage, and their own records have the known errors."], "members": [{"member": "H2O", "note": "4f7/2 of surface Ta bonded to 5 N, and to O of the species; its own record has a doubt; its sort is unchecked against measurements. Here the slab is probably too thin or too distorted, so Ta's lines may be off by 0.8 eV, which can be most of a shift, and others are less sure.", "r²SCAN": -0.11, "RPBE": -0.14, "PBEsol": -0.14}, {"member": "MeOH", "note": "4f7/2 of surface Ta bonded to 5 N, and to O of the species; its own record has a doubt; its sort is unchecked against measurements. Here the slab is probably too thin or too distorted, so Ta's lines may be off by 0.8 eV, which can be most of a shift, and others are less sure.", "r²SCAN": -0.09, "RPBE": -0.12, "PBEsol": -0.12}, {"member": "EtOH", "note": "4f7/2 of surface Ta bonded to 5 N, and to O of the species; its own record has a doubt; its sort is unchecked against measurements. Here the slab is probably too thin or too distorted, so Ta's lines may be off by 0.8 eV, which can be most of a shift, and others are less sure.", "r²SCAN": -0.07, "RPBE": -0.1, "PBEsol": -0.11}, {"member": "iPrOH", "note": "4f7/2 of surface Ta bonded to 5 N, and to O of the species; its own record has a doubt; its sort is unchecked against measurements. Here the slab is probably too thin or too distorted, so Ta's lines may be off by 0.8 eV, which can be most of a shift, and others are less sure.", "r²SCAN": -0.08, "RPBE": -0.11, "PBEsol": -0.12}], "agreement": {"margin": 0.1, "all methods": {"on_each_member's_sign": {"agree": 1, "disagree": 0, "too_close_to_tell": 3}, "on_each_pair's_order": {"agree": 0, "disagree": 0, "too_close_to_tell": 6}}, "RPBE against r²SCAN": {"on_each_member's_sign": {"agree": 1, "disagree": 0, "too_close_to_tell": 3}, "on_each_pair's_order": {"agree": 0, "disagree": 0, "too_close_to_tell": 6}, "mean_difference": -0.03, "mean_absolute_difference_as_percent_of_the_mean_size": null, "mean_absolute_difference_in_changes_between_members_as_percent_of_their_mean_size": null}, "PBEsol against r²SCAN": {"on_each_member's_sign": {"agree": 1, "disagree": 0, "too_close_to_tell": 3}, "on_each_pair's_order": {"agree": 0, "disagree": 0, "too_close_to_tell": 6}, "mean_difference": -0.035, "mean_absolute_difference_as_percent_of_the_mean_size": null, "mean_absolute_difference_in_changes_between_members_as_percent_of_their_mean_size": null}}}, {"quantity": "C 1s binding energy from the Fermi level, in eV", "methods_and_checks": ["Plane-wave PAW DFT in VASP 6.6.1, as the difference of total energies with and without a core hole, corrected on a surface for the hole's periodic images. Each functional takes the same structure, which r²SCAN+rVV10 in our DFT code relaxed, mostly from a learned potential's proposal. Each element's binding energies are tied to one measured line, so the functionals' agreement on their size shows little, and it's their changes between members that test them. The runs have a frozen core, and on our test molecules r²SCAN's 2p shifts of Al, Si, P and S were on average 6 to 7% larger than all-electron PySCF's, by up to 0.6 eV, and some metals' were off by as large a share or more. A small shift whose initial- and final-state parts nearly cancel can be off by a larger one. A member with unlike atoms of an element gives the sort that its note names. Unless the quantity names an element, that atom can be of another element from one member to the next, as the one that binds comes first. Outside metals each face has its own zero, its vacuum level, so a change of binding energy between faces includes that of their potentials, and spectra wouldn't show it as it stands. Members can differ in their site and coverage, and their own records have the known errors."], "members": [{"member": "MeOH", "note": "1s of C in MeOH, bonded to 3 H and O; its own record has a doubt; its sort is unchecked against measurements. Here the slab is probably too thin or too distorted, so Ta's lines may be off by 0.8 eV, which can be most of a shift, and others are less sure.", "r²SCAN": 287.78, "RPBE": 287.58, "PBEsol": 287.47}, {"member": "EtOH", "note": "1s of C in EtOH, bonded to 2 H, O and C; its own record has a doubt; its sort is unchecked against measurements. Here the slab is probably too thin or too distorted, so Ta's lines may be off by 0.8 eV, which can be most of a shift, and others are less sure. With a hole in every cell the work function is under 2 eV, so the species probably draws too many electrons.", "r²SCAN": 287.93, "RPBE": 287.75, "PBEsol": 287.66}, {"member": "iPrOH", "note": "1s of C in iPrOH, bonded to H, O and 2 C; its own record has a doubt; its sort is unchecked against measurements. Here the slab is probably too thin or too distorted, so Ta's lines may be off by 0.8 eV, which can be most of a shift, and others are less sure. With a hole in every cell the work function is under 2 eV, so the species probably draws too many electrons.", "r²SCAN": 287.84, "RPBE": 287.69, "PBEsol": 287.63}], "agreement": {"margin": 0.1, "all methods": {"on_each_member's_sign": {"agree": 3, "disagree": 0}, "on_each_pair's_order": {"agree": 1, "disagree": 0, "too_close_to_tell": 2}}, "RPBE against r²SCAN": {"on_each_member's_sign": {"agree": 3, "disagree": 0}, "on_each_pair's_order": {"agree": 1, "disagree": 0, "too_close_to_tell": 2}, "mean_difference": -0.177, "mean_absolute_difference_as_percent_of_the_mean_size": 0.1, "mean_absolute_difference_in_changes_between_members_as_percent_of_their_mean_size": 33.3}, "PBEsol against r²SCAN": {"on_each_member's_sign": {"agree": 3, "disagree": 0}, "on_each_pair's_order": {"agree": 1, "disagree": 0, "too_close_to_tell": 2}, "mean_difference": -0.263, "mean_absolute_difference_as_percent_of_the_mean_size": 0.1, "mean_absolute_difference_in_changes_between_members_as_percent_of_their_mean_size": 66.7}}}]}